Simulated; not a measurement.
{"formula": "Cu2TcBr6", "space_group": "R-3", "property": "magnetic ordering temperature, exchange couplings and magnons", "method": {"name": "r²SCAN+rVV10 fit to collinear orders' energies, with a classical Monte Carlo", "program": "The DFT code and UppASD 6.0.2", "known_error": "On insulators in our tests, it came within a quarter of the measured ordering temperature for 8 of 17, and was mostly too high."}, "notes": ["These values belong to the calculated collinear order, which may well not be the real one, and another order would have others.", "The couplings are from the energies of collinear orders, with the relaxed crystal held. 10 runs were made, in cells of up to 36 atoms. The k-meshes have 24 to 49 points. The order's distortion, which is averaged out of the structure, is left out of these runs too. It lowers the calculated order, so the model can understate that order's stability and its ordering temperature.", "The model leaves out anisotropy, which can hold a collinear order against a small gain.", "The Curie–Weiss temperature is much rougher than an ordering temperature, and can have the wrong sign where couplings compete.", "A coupling's neighbours are the number of such pairs that an atom of its first site has, on average.", "With the same couplings, quantum spins S would have mean-field and Curie–Weiss temperatures (S + 1)/S times as large as these classical ones.", "The remaining notes are on the crystal's structure and ground state.", "Without a U, the gap in r²SCAN+rVV10 of a compound with moments on an open d shell can be several times too narrow.", "r²SCAN+rVV10 can choose the wrong magnetic order, or give one to a crystal that really has none."], "caution": "Some of these results are doubtful; see the notes after them.", "structure": {"cell": {"a": 6.541, "c": 18.282}, "sites": [["Cu", "6c", 0, 0, 0.2599], ["Tc", "3a", 0, 0, 0], ["Br", "18f", 0.0191, 0.322, 0.0812]], "relaxed_in": "r²SCAN+rVV10", "starting_structure": "a calculated one, made by putting other elements into a structure from the Materials Project or the Crystallography Open Database and relaxing it with the learned potential PET-OMat"}, "values": {"neel_temperature_K": null, "mean_field_temperature_K": null, "curie_weiss_temperature_K": -114, "model_keeps_the_order": false, "magnon_bandwidth_meV": null, "mean_spins_with_what_they_induce_μB": {"Tc": 3.0}, "chief_couplings": [{"pair": "Tc–Tc", "distance_Å": 6.54, "neighbours": 6, "spins": "67% opposed", "J_meV": -3.99}, {"pair": "Tc–Tc", "distance_Å": 7.17, "neighbours": 6, "spins": "67% opposed", "J_meV": -0.94}]}, "ground_state": {"method": "r²SCAN+rVV10", "program": "dft", "energy_above_hull_meV_per_atom": 0, "magnetic_order": "antiferromagnetic"}, "notes_on_the_results": {"notes": ["They are fitted to E = −Σ J e·e over pairs of unit vectors, so a positive J favours parallel spins. There are 2 couplings, out to 7.2 Å, which take in those of longer bonds. The fit misses the energies by 0.37 meV per spin, where those energies span 20 meV per spin. So large a misfit could hide weak couplings that matter, so the results are rough.", "All of one atom's couplings add up to: Tc +9.85 meV. In such a sum each counts as positive where it favours this order. In the model, parallel spins lie 20 meV per spin above this order, with the structure held.", "Cooled in UppASD, the model ends in a spiral or canted state, 1.2 meV per spin below this order. That gain is 19.1% of the cooled state's energy. In that state the Tc–Tc pairs at 6.54 Å that are parallel in this order have a mean cosine of −0.38, and the Tc–Tc pairs at 6.54 Å that are opposed in this order have a mean cosine of −0.54.", "In a classical Monte Carlo (UppASD) the cooled state orders at 15 K, against 47 K in mean field. Since that state isn't the collinear order that was calculated, neither of its temperatures is given as a value. In one direction the order has next to no stiffness, so the Monte Carlo's figure depends much on the shape of the sample that was simulated, and isn't given as a value.", "The remaining notes are on the crystal's structure and ground state.", "A non-collinear magnetic order, of which none was calculated, is likely to be lower.", "In its magnetic order, a distortion strains the crystal by up to 0.2% and shifts atoms by up to 0.01 Å, which is averaged out in the structure that is given."]}, "run_times": {"this_property": ["r²SCAN+rVV10 single point, 10 runs (spin-polarised): from 10 s (18 atoms, 49 k-points) to 42 s (36 atoms, 24 k-points) on 16 vCPUs, summing to 3.7 min.", "UppASD, classical Heisenberg Monte Carlo temperature scan with the model's ground state (2 spins and 12 couplings per cell, supercells of some thousands of spins): 76 s on 16 vCPUs (AMD EPYC).", "Together these used 80 vCPU-minutes."]}}